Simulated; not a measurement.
{"formula": "NaTbSiS4", "space_group": "P2_1/m", "property": "relaxed structure and formation energy", "method": {"name": "r²SCAN", "program": "our DFT code", "known_error": "On compounds of trivalent lanthanides with 4f in the core in our tests, it missed measured volumes by 1.5% and five formation enthalpies by 0.1 eV per atom on average. Its competing phases and elements may have used any of our builds. Put on one zero, their energies agreed within 0.13 meV per atom in nine of ten, but about one magnetic run in fifty ended in another state."}, "notes": ["A learned potential took the relaxation's first steps, and DFT finished it. No distortion of lower symmetry was looked for, except any that an order of spins or orbitals brings, so the crystal may be unstable against one.", "The hull is built from a list of measured and predicted phases of these elements, in the same method. Most of those were relaxed by a learned potential and then loosely by DFT, which in a few left the potential's cell as it was.", "A label such as S1 counts that element's sites, in the structure's order.", "Our list of phases has no other structure of this formula, so none was compared.", "Tb is calculated as trivalent, with its 4f electrons held in the core, so their moment and levels are left out. Its PAW file is pslibrary's, regenerated with an added f projector that was set by agreement with VASP.", "Holding 4f in the core leaves false steps in formation energy from one lanthanide to the next. The energy above the hull mostly cancels these steps. A frozen 4f shell overstates the lanthanides' contraction. In our r²SCAN tests against measured cells, insulators' volumes were typically 2% too large with Pr or Nd and 1 to 2% too small with Dy to Tm, against 0.5% too large with Y, La or Lu.", "The gap in r²SCAN is usually too narrow, but the 4f levels that are left out, above all Pr's and Tb's, can really lie inside a wide gap, and make the real one narrower still."], "values": {"formation_energy_eV_per_atom": -1.557, "energy_above_hull_meV_per_atom": 0, "band_gap_eV": 2.78, "gap_is_direct": false, "least_direct_gap_eV": 2.97, "density_g_per_cm3": 3.55, "volume_Å3_per_atom": 22.58, "magnetic_order_without_4f_moments": "none", "dimensions_of_bonding": 3, "is_polar": false, "nearest_neighbours_Å": {"Si–S": 2.09, "Tb–S": 2.74, "Na–S": 2.88}, "neighbours": {"Na": "8 S at 2.88 to 3.47 Å", "Tb": "8 S (6 at 2.74 to 2.84 and 2 at 3.49 Å) and 2 Si at 3.32 and 3.38 Å [1 more S at 3.94 Å]", "Si": "4 S (1 at 2.09, 1 at 2.12 and 2 at 2.13 Å) [SiS₄ tetrahedron, angles 100 to 113°]", "S1": "1 Si at 2.12 Å, 3 Tb (1 at 2.78 and 2 at 3.49 Å) and 1 Na at 2.99 Å", "S2": "1 Si at 2.09 Å, 1 Tb at 2.74 Å and 3 Na (1 at 2.88 and 2 at 3.47 Å)", "S3": "1 Si at 2.13 Å, 2 Tb at 2.82 and 2.84 Å and 2 Na at 3.01 and 3.15 Å"}, "shortest_distances_of_other_pairs_Å": {"Na–Si": 3.66, "Na–Tb": 3.92}, "lowest_mixture_of_other_formulas": [{"formula": "Tb4Si3S12", "space_group": "P2_1/c", "share_of_atoms": 0.388, "formation_energy_eV_per_atom": -1.645, "structure_is_from": "the Materials Project"}, {"formula": "Na2Si2S5", "space_group": "Cmcm", "share_of_atoms": 0.367, "formation_energy_eV_per_atom": -1.066, "structure_is_from": "the Materials Project"}, {"formula": "NaTbS2", "space_group": "R-3m", "share_of_atoms": 0.245, "formation_energy_eV_per_atom": -2.143, "structure_is_from": "the Materials Project"}], "energy_above_that_mixture_meV_per_atom": -3}, "structure": {"cell": {"a": 6.384, "b": 6.552, "c": 7.864, "beta": 106.02}, "sites": [["Na", "2e", 0.2439, 0.25, 0.4364], ["Tb", "2e", 0.2756, 0.25, 0.9453], ["Si", "2e", 0.7347, 0.25, 0.8118], ["S", "2e", 0.9178, 0.25, 0.081], ["S", "2e", 0.936, 0.25, 0.6433], ["S", "4f", 0.488, 0.5008, 0.233]], "relaxed_in": "r²SCAN", "before_relaxation": {"source": "a calculated one from the Alexandria database", "space_group": "P2_1/m", "cell": {"a": 6.41, "b": 6.578, "c": 7.978, "beta": 105.7}, "sites": [["Na", "2e", 0.2456, 0.25, 0.4368], ["Tb", "2e", 0.2756, 0.25, 0.9459], ["Si", "2e", 0.7361, 0.25, 0.8144], ["S", "2e", 0.9177, 0.25, 0.0804], ["S", "2e", 0.9386, 0.25, 0.6473], ["S", "4f", 0.4871, 0.5004, 0.2301]]}}, "notes_on_the_results": {"notes": ["Through its 8 S, Na shares faces with 2 Tb, edges with 4 Na, 2 Tb and 3 Si, and corners with 2 Na, 4 Tb and 2 Si. Through its 8 S, Tb shares faces with 2 Na, edges with 2 Na, 4 Tb and 4 Si, and corners with 4 Na and 2 Tb. Through its 4 S, Si shares edges with 3 Na and 4 Tb, and corners with 2 Na.", "The formation energy is relative to bcc Na, hcp Tb (taken without spin, though weak 5d moments would lower that metal by about 20 meV per atom in r²SCAN with 4f frozen), diamond Si and orthorhombic S₈.", "No moments survive from a start with parallel spins.", "The band gap is indirect, from Γ to the zone-boundary point k = (0.5, 0, 0). The least direct gap lies at a point near k = (0.45, 0, −0.25). Here k is in the reciprocal axes of the conventional cell."]}, "run_times": {"relaxation_and_ground_state": ["The learned potential PET-OMat, first guess at the structure, which DFT may not use (14 atoms): 13 s on 4 vCPUs (Intel Xeon).", "Our DFT code, r²SCAN single point, 2 runs (14 atoms): 16 s (30 k-points, spin-polarised) and 25 s (120 k-points) on 4 vCPUs (Intel Xeon).", "Our DFT code, r²SCAN relaxation (14 atoms, 30 k-points, 6 steps): 9 s on 16 vCPUs (Intel Xeon).", "Our DFT code, r²SCAN single point with band energies (14 atoms, 30 k-points, bands at 76 k-points): 7 s on 16 vCPUs (Intel Xeon).", "Our DFT code, r²SCAN single point with band energies (14 atoms, 30 k-points, bands at 21 k-points): 19 s on 4 vCPUs (Intel Xeon).", "Together these used 9.1 vCPU-minutes."]}}